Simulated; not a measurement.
{"formula": "Zr2GaSb3", "space_group": "P-4m2", "property": "optical response and colour of a metal", "method": {"name": "r²SCAN", "program": "dft", "known_error": "In our tests on 21 metals, its reflectance near 633 nm missed the measured one by 4 percentage points in the median, but by 19 to 28 in copper, TiN and AuAl₂, and in an earlier test by 38 in VN."}, "notes": ["The spectrum is that of independent particles, without local fields or spin–orbit coupling. The free electrons' damping isn't calculated, but taken as 0.1 eV. The transitions between bands are smeared by 0.1 eV, and their lifetimes, which would smooth peaks and dips, are left out.", "A reflectance is a flat surface's at normal incidence, and the colour is that of its mirror reflection in daylight. They and ε are means over polarisations. The film is free-standing and has that mean ε, and the sunlight is AM1.5G. The sphere is far smaller than the wavelength, and a value for a range is a mean over photon energy. The dip is the lowest clear local minimum from 390 to 750 nm, and its place is only rough.", "The lowest plasmon is taken as the first energy at which ε₁ rises through zero with an ε₂ under 2, or under 5 if that zero is sharp. The strongest peak of energy loss can lie far higher. Over 8 eV ε₁ often grazes zero, so the plasmon can be many eV wide, and another zero could have counted. Its energy hasn't been tested against measurement."], "structure": {"cell": {"a": 3.928, "c": 8.781}, "sites": [["Zr", "2g", 0, 0.5, 0.2607], ["Ga", "1a", 0, 0, 0], ["Sb", "1b", 0.5, 0.5, 0], ["Sb", "2g", 0, 0.5, 0.6147]], "relaxed_in": "r²SCAN", "starting_structure": "a calculated one, made by putting other elements into a structure from the Materials Project or the Crystallography Open Database and relaxing it with the learned potential PET-OMat"}, "values": {"unscreened_plasma_energy_of_free_electrons_eV": 3.89, "least_unscreened_plasma_energy_over_polarisations_eV": 1.74, "polarisation_of_plasmon_and_onset": "across c", "lowest_plasmon_eV": 16.81, "interband_onset_eV": null, "reflectance_percent": {"450 nm": 50, "550 nm": 45, "633 nm": 44, "650 nm": 44}, "permittivity_at_633_nm": {"ε1": 12, "ε2": 15}, "dip_in_reflectance": {"wavelength_nm": 690, "reflectance_percent": 43}, "interband_ε2": {"0.5 eV": 27, "0.75 eV": 21, "1 eV": 21, "1.25 eV": 16, "1.5 eV": 15, "2 eV": 15, "3 eV": 22, "5 eV": 13}, "colour_CIELAB": {"L*": 73, "a*": 0, "b*": -5, "C*": 5}, "sunlight_absorbed_by_an_opaque_piece_percent": 50, "daylight_through_a_10_nm_film_percent": 25, "width_of_hyperbolic_range_eV": 0.0, "absorption_of_a_small_sphere_in_water_um2_per_um3": {"400 to 700 nm": 8.6, "700 to 1350 nm": 5.8}, "mean_interband_ε2_from_800_to_2500_nm": 19}, "ground_state": {"method": "r²SCAN", "program": "dft", "energy_above_hull_meV_per_atom": 0, "magnetic_order": "none"}, "notes_on_the_results": {"notes": ["The free electrons' plasma energy is 3.89 eV (4.6 across c and 1.7 along c). The plasmon is given for light polarised across c, where the crystal conducts best. That polarisation's ε₁ first rises through zero at 1.27 eV, but with an ε₂ of 17 that is too damped to count as a plasmon. The lowest zero that is sharp, or has little loss, is the plasmon at 16.81 eV.", "Up to 8 eV, the mean ε₂ of the transitions between bands has local peaks of 28 at 0.4 eV and 23 at 3.3 eV. For light polarised across c, the ε₂ of the transitions between bands is already over 1 at 0.3 eV, the lowest energy that is looked at, so no onset is given. A clear window, in which it stays under 1 just above the plasmon, is looked for only where the plasmon lies under 5 eV.", "The absorption of a small sphere of it in water has no strong, clear peak between 0.5 and 5 eV, but rises to 37 μm² per μm³ by 5 eV. The sphere's plasmon needs ε₁ near −3.5 and a small ε₂.", "From 0.3 eV, the lowest energy that is looked at, to 1.26 eV, ε₁ is negative for one polarisation and positive for another, and that is the widest of several such stretches. But to count as hyperbolic it has to be larger in size than ε₂ in both, and no such range is 0.05 eV wide. Within that stretch it comes nearest at 0.68 eV, where ε is −22 + 30i across c and 17 + 22i along c."]}, "run_times": {"this_property": ["r²SCAN single point with independent-particle optics (6 atoms, 432 k-points, 49 empty bands): 6.2 min on 4 vCPUs (AMD EPYC)."]}}